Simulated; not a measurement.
{"formula": "MnInTiSe3", "space_group": "P2_1/m", "property": "effective masses", "method": {"name": "r²SCAN without spin–orbit coupling or phonons, as the bare bands' conductivity masses, averaged over each edge's carriers at 300 K", "program": "The DFT code and BoltzTraP2 26.3.1", "known_error": "We have no test on magnets, whose masses depend strongly on the functional."}, "notes": ["A carrier's mass is the harmonic mean over directions.", "The distance to the next band is the least at one k-point, among the states within 0.1 eV of the edge.", "Spin–orbit coupling on its heavy atoms can change the masses markedly.", "The moments are held in their order, which a real crystal may have lost at 300 K. Another order, even of nearly the same energy, can halve or double a heavy mass.", "The remaining notes are on the crystal's structure and ground state.", "r²SCAN can choose the wrong magnetic order, or give one to a crystal that really has none."], "caution": "Some of these results are doubtful; see the notes after them.", "structure": {"cell": {"a": 3.824, "b": 10.267, "c": 7.362, "beta": 103.68}, "sites": [["Mn", "2e", 0.4971, 0.25, 0.9081], ["In", "2e", 0.7788, 0.25, 0.4859], ["Ti", "2a", 0, 0, 0], ["Se", "2e", 0.0904, 0.25, 0.1296], ["Se", "4f", 0.3709, 0.0388, 0.7497]], "relaxed_in": "r²SCAN", "starting_structure": "a calculated one from the Alexandria database"}, "values": {"electron_mass_mₑ": 2.0, "electron_masses_by_direction_mₑ": {"along a": 0.81, "along b": 5.5, "normal to the ab plane": 12}, "electron_density_of_states_mass_mₑ": 3.2, "effective_density_of_conduction_states_at_300_K_per_cm3": 1.5e+20, "distance_to_the_next_conduction_band_of_its_spin_eV": 0.0, "hole_mass_mₑ": 1.4, "hole_masses_by_direction_mₑ": {"at 26° from [101]": 0.75, "along b": 1.3, "at 10° from [10−1]": 11}, "hole_density_of_states_mass_mₑ": 2.6, "effective_density_of_valence_states_at_300_K_per_cm3": 1.1e+20, "distance_to_the_next_valence_band_of_its_spin_eV": 0.36}, "ground_state": {"method": "r²SCAN", "program": "dft", "energy_above_hull_meV_per_atom": 86, "magnetic_order": "antiferromagnetic"}, "notes_on_the_results": {"notes": ["The gap of these bands, 0.33 eV, is well under HSE06's, 1.32, but HSE06 can overstate the gaps of such compounds, so either may be the nearer.", "The real crystal may be a metal, without these band edges.", "The magnetic cell is twice as large as the crystal's primitive cell. That folds the bands, so the next band can be the same one, brought from another wavevector.", "The remaining notes are on the crystal's structure and ground state.", "The crystal's relaxation began in space group Cmcm with 12 atoms in the primitive cell, and didn't keep that symmetry.", "Without a U, the gap in r²SCAN of a compound with moments on an open d shell can be several times too narrow."]}, "run_times": {"this_property": ["r²SCAN single point with band energies, 7 runs (24 atoms, 240 k-points, spin-polarised): from 1.9 min (bands at 1 k-point) to 4.8 min (bands at 320 k-points) on 16 vCPUs (AMD EPYC), summing to 22 min.", "BoltzTraP2, band interpolation and Boltzmann transport (24 atoms, 14 bands, 555 irreducible k-points): 21 s on 4 vCPUs (AMD EPYC).", "Together these used 5.8 vCPU-hours."]}}